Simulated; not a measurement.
{"formula": "Sr2FeCrAsO3", "space_group": "P4/nmm", "property": "vacancy", "of": {"defect": "Sr vacancy", "site": ["Sr", "2c", 0.25, 0.25, 0.1967], "charge": 0}, "method": {"name": "r²SCAN supercell, relaxed in a fixed cell", "program": "dft", "known_error": "In 25 pure metals the vacancy's energy was 0.3 eV from the measured one on average and up to 1.1 eV off, and five vacancies other than O's in compounds with a gap were 0.2 to 1.1 eV too low; no alloy or metallic compound was checked, and of magnetic compounds only two oxides, whose O vacancies were 0.3 and 0.9 eV too high."}, "notes": ["It is in an antiferromagnetic supercell of 128 atoms that repeats every 11.2 Å.", "In the compound the chemical potential of Sr is at most its element's, and wherever it is lower, the vacancy costs less by as much.", "Only the neutral defect was calculated, though in a crystal with a gap a charged one may cost less.", "An element's sites are numbered in the order in which the structure lists them.", "The remaining notes are on the crystal's structure and ground state.", "In square sheets of Fe in tetrahedra, r²SCAN gives moments that are too large, and often a gap. Real crystals with such sheets are mostly metals, with smaller moments or, as in FeSe and LiFeAs, no magnetic order.", "r²SCAN can choose the wrong magnetic order, or give one to a crystal that really has none."], "caution": "Some of these results are doubtful; see the notes after them.", "values": {"formation_energy_with_its_atom_put_in_its_element_eV": 4.59, "the_same_with_no_atom_moved_eV": 5.31, "element_as": "fcc Sr (space group Fm-3m, ferromagnetic in r²SCAN, unlike the real metal; the moments lower that metal by about 8 meV per Sr atom)", "change_of_net_moment_muB": 0.1}, "structure": {"origin_choice": 2, "cell": {"a": 3.931, "c": 15.805}, "sites": [["Sr", "2c", 0.25, 0.25, 0.1967], ["Sr", "2c", 0.25, 0.25, 0.415], ["Fe", "2a", 0.75, 0.25, 0], ["Cr", "2c", 0.25, 0.25, 0.6885], ["As", "2c", 0.25, 0.25, 0.9088], ["O", "2c", 0.25, 0.25, 0.5695], ["O", "4f", 0.75, 0.25, 0.2967]], "relaxed_in": "r²SCAN", "starting_structure": "a calculated one from the Materials Project"}, "ground_state": {"method": "r²SCAN", "program": "dft", "energy_above_hull_meV_per_atom": 0, "magnetic_order": "antiferromagnetic"}, "notes_on_the_results": {"notes": ["Of the sites that DFT relaxed, the cheapest is Sr1.", "Relaxing moves the nearest atoms: 4 O by 0.16 Å outwards.", "The crystal's gap in r²SCAN is 0.33 eV, and the vacancy leaves 2.0 holes in the valence band or near it. Electrons or holes crowd the band of so small a cell, and an estimate of that, 0.33 eV, has been taken off the energy. Even so, the vacancy's energy can lie 0.5 eV from a lone one's.", "Many real oxides, nitrides and halides trap a hole on one or two anions beside a cation's vacancy, and a functional without exact exchange tends to spread it. So such a vacancy's empty levels may lie much deeper in the gap, and nothing here shows that it is a shallow acceptor.", "A learned potential (PET-OMat) gave DFT its first guesses, and found no other low minimum by pushing the atoms around this vacancy. Eight further starting structures for DFT had a new bond between two of the vacancy's anions. Those gave no clearly lower form. Also relaxed: Sr2, 0.90 eV higher (its largest move is O's 0.25 Å).", "The remaining notes are on the crystal's structure and ground state.", "In its magnetic order, a distortion strains the crystal by up to 0.5%, which is averaged out in the structure that is given."]}, "run_times": {"this_property": ["The learned potential PET-OMat, relaxations of a supercell with a vacancy (127 atoms, 2 defect positions): 65 s on 16 vCPUs (AMD EPYC).", "r²SCAN relaxation in a fixed cell, 11 runs (6 k-points, spin-polarised): from 3.6 min (128 atoms, 5 steps) to 13 min (127 atoms, 18 steps) on 16 vCPUs (AMD EPYC), summing to 82 min.", "r²SCAN single point, 15 runs (spin-polarised): from 16 s (32 atoms, 24 k-points) to 9.4 min (127 atoms, 24 k-points) on 16 vCPUs (AMD EPYC), summing to 51 min.", "Together these used 36 vCPU-hours.", "Its runs, timed or not, include those on the perfect crystal, but not any shared ones behind its element's energy."]}}